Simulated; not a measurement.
{"formula": "SrV(AsO4)2", "space_group": "C2/m", "property": "electronic permittivity and Born charges", "method": {"name": "HSE06 perturbation theory, with the ions held, on the structure from r²SCAN+U (U = 1 eV on V), in its magnetic order and averaged over that order's domains", "program": "dft", "known_error": "In our tests of HSE06 on 15 magnetic insulators, beside four in which it gave no value or didn't finish, the electronic permittivity was typically 6% from the measured one, and no crystal's mean error was much over 10%, except in two compounds of Eu, whose values were 20 and 51% too high."}, "notes": ["The indices and the reflectance, at normal incidence, hold well below the gap and above the vibrations, and the polarisability is by Clausius and Mossotti's relation. A single permittivity is a mean over directions, and the single index and the reflectance follow from the mean electronic permittivity. The principal indices are listed lowest first, and the birefringence is their spread.", "Tensors have x along a and y in the plane of a and b, and a Born tensor is that of the atom at its site's listed position, with a row for each direction of the field. An element's sites are numbered in the structure's order.", "The structure's stability wasn't tested in HSE06.", "The remaining notes are on the crystal's structure and ground state.", "r²SCAN+U can choose the wrong magnetic order, or give one to a crystal that really has none.", "A U can give moments to a compound with one d electron that really has none, as it does the metal SrVO₃, and VO₂, whose ions really pair."], "values": {"electronic_permittivity": 3.51, "refractive_index": 1.87, "principal_refractive_indices": [1.809, 1.884, 1.925], "birefringence": 0.116, "reflectance_below_the_gap": 0.092, "electronic_polarisability_Å3_per_formula_unit": 17.7, "electronic_permittivity_tensor": [[3.69, 0, 0.07], [0, 3.55, 0], [0.07, 0, 3.29]], "born_charges_e": [{"site": "Sr", "mean": 2.64, "tensor": [[2.41, 0, 0.12], [0, 2.29, 0], [-0.44, 0, 3.23]]}, {"site": "V", "mean": 5.43, "tensor": [[6.84, 0, -1.33], [0, 5.37, 0], [1.3, 0, 4.07]]}, {"site": "As", "mean": 4.08, "tensor": [[4.3, 0, 1.02], [0, 4.52, 0], [-0.3, 0, 3.42]]}, {"site": "O1", "mean": -2.27, "tensor": [[-4.17, 0, -1.23], [0, -1.19, 0], [-1.08, 0, -1.46]]}, {"site": "O2", "mean": -1.68, "tensor": [[-1.69, 0, 0.12], [0, -1.37, 0], [0.47, 0, -1.98]]}, {"site": "O3", "mean": -2.08, "tensor": [[-1.53, 0.86, 0.35], [0.71, -2.89, -0.9], [0.24, -0.66, -1.82]]}]}, "structure": {"cell": {"a": 8.063, "b": 5.452, "c": 7.413, "beta": 94.12}, "sites": [["Sr", "2a", 0, 0, 0], ["V", "2c", 0, 0, 0.5], ["As", "4i", 0.3719, 0, 0.713], ["O", "4i", 0.2291, 0, 0.5327], ["O", "4i", 0.3031, 0, 0.9177], ["O", "8j", -0.0104, 0.2435, 0.6944]], "relaxed_in": "r²SCAN+U (U = 1 eV on V)", "starting_structure": "a calculated one from the Open Quantum Materials Database"}, "ground_state": {"method": "r²SCAN+U", "program": "dft", "energy_above_hull_meV_per_atom": 30, "magnetic_order": "antiferromagnetic"}, "run_times": {"this_property": ["HSE06 single point (24 atoms, 16 k-points, spin-polarised): 5.3 min on 16 vCPUs (AMD EPYC).", "HSE06 DFPT permittivity and Born charges with their ground state (24 atoms, 16 k-points, further k-points of its own for the field's response, spin-polarised): 6.2 min on 32 vCPUs (AMD EPYC).", "Together these used 4.7 vCPU-hours."]}}